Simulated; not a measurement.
{"formula": "Sr2YTaO6", "space_group": "P2_1/c", "property": "point defect", "of": {"defect": "La on Sr's site"}, "method": {"name": "HSE06 supercell at one k-point, with the atoms held where r²SCAN left them after a search in PBEsol, and corrected for its size", "program": "VASP 6.6.1, with our DFT code for the band gap and the permittivities, and pydefect 0.10.1 for the correction", "known_error": "Twenty donors' levels were 0.13 eV from measured ones on average, but the eight deeper than 0.1 eV were 0.3 off and the worst 1.2."}, "notes": ["Charges from +1 to −1 were calculated, in a supercell of 80 atoms whose images lie 11.6 Å apart. There, at one mean-value k-point, away from Γ, VASP relaxed ten defect structures with PBEsol, and then, with r²SCAN, the best at each charge that the defect held. A relaxation stops, often at its first step in the second functional, once it is predicted to gain under 4 meV more in the first or 8 meV in the second, and that gain is counted. One that runs out of steps may have up to 50 meV left. The size correction (after Kumagai and Oba) uses a static permittivity of 24 to 29 by axis.", "Only the nearest neighbours are listed, so longer bonds may be left out.", "In such a compound of Ta, HSE06's gap may be too wide as well as too narrow, and the levels' depths err with it.", "The remaining notes are on the crystal's structure and ground state.", "In a wide-gap oxide of Ti, V, Nb, Ta, Mo or W, the gap in r²SCAN is typically 0 to 15% below the measured edge of absorption, by our tests."], "caution": "Some of these results are doubtful; see the notes after them.", "structure": {"cell": {"a": 5.808, "b": 5.883, "c": 10.069, "beta": 125.03}, "sites": [["Sr", "4e", 0.258, 0.0362, 0.7497], ["Y", "2a", 0, 0, 0], ["Ta", "2d", 0.5, 0, 0.5], ["O", "4e", 0.1848, 0.0237, 0.2655], ["O", "4e", 0.2678, 0.6973, 0.041], ["O", "4e", 0.3502, 0.226, 0.0447]], "relaxed_in": "r²SCAN", "starting_structure": "a measured one from the Crystallography Open Database"}, "values": {"host_band_gap_eV": 5.47, "stable_charges": [1, 0], "further_charges_may_be_stable": true, "transition_levels": [{"charges": "+1/0", "above_valence_band_eV": null, "below_conduction_band_eV": null}]}, "ground_state": {"method": "r²SCAN", "program": "our DFT code", "energy_above_hull_meV_per_atom": 0, "magnetic_order": "none"}, "notes_on_the_results": {"notes": ["VASP then ran HSE06 on two of the defect's structures and on the perfect cell, with the atoms held. Those are the states that were stable in r²SCAN or might become so, with any other spin that lay lowest in PBEsol but that neither of the two could hold, and the hybrid hasn't tested any other charge. The valence-band top is the perfect cell's highest level, moved by r²SCAN's step from its k-point to the true top, and the gap of 5.5 eV is HSE06's by our DFT code. These values leave out spin–orbit coupling, which narrows the ground state's gap by 0.05 eV.", "As the Fermi level rises through the gap, the defect's charge goes from +1 to 0. (+1/0) isn't settled: at a charge of 0, the study in r²SCAN, with self-interaction taken out, traps its electron, and the hybrid binds it less than that study does, and by under 0.6 eV if at all, on a structure from that study. It isn't known whether the defect can turn negative.", "Counting from the valence-band top, the study from r²SCAN's energies, in the same gap, has (+1/0) at 4.93 eV. That study's energy at a charge of 0 isn't plain r²SCAN's, whose self-interaction tends to spread a carrier. The trapped electron's energy is taken from its orbital, as calculated in the same structure without that carrier.", "At a charge of +1, it has 8 O at 2.42 to 2.87 Å, where Sr had 8 O at 2.51 to 2.92 Å.", "With self-interaction taken out, the study in r²SCAN traps an electron 0.54 eV from the conduction-band bottom, at a charge of 0. Methods can differ by half an eV or more on such a carrier, even on one structure.", "Where La has a partly filled d or f shell, its levels are less sure, since its structures and spins come from semilocal functionals, and a hybrid too can misplace such a shell. At a charge of −1 the extra electrons spread widely from each of the search's usual starting structures that settled in PBEsol, whose conduction band lies too low. So four distorted starting structures were relaxed again at a k-point where that band lies 0.19 eV higher. None gave a settled structure with those electrons localised in the gap. A DX centre isn't ruled out.", "These further numbers aren't settled. A state at a charge of 0 isn't counted, since a carrier is bound less than in r²SCAN with its self-interaction taken out. If it is counted, then by HSE06's own states, at +1 and 0, (+1/0) lies 0.10 eV below the conduction-band bottom.", "No starting structure put a second electron into the first one's distortion, so a state with two may lie lower than any here, which would deepen its level or add one."]}, "run_times": {"this_property": ["Our DFT code, r²SCAN single point (20 atoms, 36 k-points): 21 s on 4 vCPUs (Intel Xeon).", "Our DFT code, HSE06 single point with band energies (20 atoms, 24 k-points, bands at 4 k-points): 85 s on 16 vCPUs (AMD EPYC).", "Our DFT code, r²SCAN single point with band energies (20 atoms, 64 k-points, bands at 4 k-points): 37 s on 4 vCPUs (Intel Xeon).", "Our DFT code, r²SCAN DFPT Γ-point phonons, permittivity and Born charges with their ground state (20 atoms, 36 k-points, further k-points of its own for the field's response): 33 s on 16 vCPUs (AMD EPYC).", "pydefect, finite-size charge corrections, 18 runs: 2 to 3 s each on 4 vCPUs (AMD EPYC), summing to 38 s.", "Its runs, timed or not, include those on the perfect crystal, and the semilocal search for the defect's structures."]}}